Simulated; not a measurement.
{"formula": "Ca9In4H", "space_group": "I4/m", "property": "relaxed structure and formation energy", "method": {"name": "r²SCAN", "program": "dft", "known_error": "On alloys and other crystals with few anions or none in our tests, it missed measured formation enthalpies by 0.05 eV per atom and volumes by 1.5% on average. Its competing phases and elements may have used any of our builds. Put on one zero, their energies agreed within 0.13 meV per atom in nine of ten, but about one magnetic run in fifty ended in another state."}, "notes": ["A learned potential took the relaxation's first steps, and DFT finished it. No distortion of lower symmetry was looked for, except any that an order of spins or orbitals brings, so the crystal may be unstable against one.", "The hull is built from a list of measured and predicted phases of these elements, in the same method. Most of those were relaxed by a learned potential and then loosely by DFT, which in a few left the potential's cell as it was.", "The states at the Fermi level are averaged over about 0.1 eV.", "A label such as Ca1 counts that element's sites, in the structure's order.", "The formation energy is relative to fcc Ca, tetragonal In and H₂ molecules.", "Our list of phases has no other structure of this formula, so none was compared."], "values": {"formation_energy_eV_per_atom": -0.473, "energy_above_hull_meV_per_atom": 8, "cohesive_energy_eV_per_atom": 2.66, "band_gap_eV": 0.0, "states_at_fermi_level_per_eV_per_atom": 0.68, "unenhanced_sommerfeld_coefficient_mJ_per_K2_per_mol_of_atoms": 1.61, "density_g_per_cm3": 3.25, "volume_Å3_per_atom": 29.95, "magnetic_order": "none", "dimensions_of_bonding": 3, "is_polar": false, "nearest_neighbours_Å": {"Ca–H": 2.6, "Ca–In": 3.18}, "neighbours": {"Ca1": "2 H at 2.69 Å (180° apart) and 4 In at 3.22 Å", "Ca2": "4 In (1 at 3.18, 2 at 3.28 and 1 at 3.81 Å) and 8 Ca at 3.63 to 3.99 Å", "Ca3": "1 H at 2.60 Å, 5 In (2 at 3.36, 1 at 3.40 and 2 at 3.72 Å) and 8 Ca at 3.63 to 3.76 Å", "In": "10 Ca at 3.18 to 3.81 Å", "H": "6 Ca (4 at 2.60 and 2 at 2.69 Å) [HCa₆ octahedron]"}, "lowest_mixture_of_other_formulas": [{"formula": "Ca2In", "space_group": "Pnma", "share_of_atoms": 0.696, "formation_energy_eV_per_atom": -0.468, "structure_is_from": "the Materials Project"}, {"formula": "Ca8In3", "space_group": "P-1", "share_of_atoms": 0.196, "formation_energy_eV_per_atom": -0.423, "structure_is_from": "the Materials Project"}, {"formula": "CaH2", "space_group": "Pnma", "share_of_atoms": 0.107, "formation_energy_eV_per_atom": -0.673, "structure_is_from": "the Materials Project"}], "energy_above_that_mixture_meV_per_atom": 8}, "structure": {"cell": {"a": 12.497, "c": 5.37}, "sites": [["Ca", "2a", 0, 0, 0], ["Ca", "8h", 0.1135, 0.3778, 0], ["Ca", "8h", 0.3174, 0.5993, 0], ["In", "8h", 0.0995, 0.7621, 0], ["H", "2b", 0, 0, 0.5]], "relaxed_in": "r²SCAN", "before_relaxation": {"source": "a calculated one, made by putting other elements into a structure from the Materials Project or the Crystallography Open Database and relaxing it with the learned potential PET-OMat", "space_group": "I4/m", "cell": {"a": 12.565, "c": 5.399}, "sites": [["Ca", "2a", 0, 0, 0], ["Ca", "8h", 0.1125, 0.3769, 0], ["Ca", "8h", 0.3174, 0.5971, 0], ["In", "8h", 0.1035, 0.7632, 0], ["H", "2b", 0, 0, 0.5]]}}, "notes_on_the_results": {"notes": ["The relaxed crystal is itself among the listed phases, one built by analogy with a form of Ba₉In₄H.", "No lower state came from starting with parallel or opposed spins. The first, coarse run had moments, which died in the relaxation."]}, "run_times": {"relaxation_and_ground_state": ["The learned potential PET-MAD, first guess at the structure, which DFT may not use (14 atoms): 14 s on 4 vCPUs (AMD EPYC).", "r²SCAN single point, 4 runs (14 atoms): from 13 s (81 k-points, light settings) to 17 s (96 k-points, light settings) on 4 vCPUs, summing to 61 s.", "r²SCAN single point, 7 runs (spin-polarised, light settings): from 11 s (14 atoms, 81 k-points) to 49 s (28 atoms, 48 k-points) on 16 vCPUs, summing to 2.7 min.", "r²SCAN relaxation, 3 runs (14 atoms): from 13 s (320 k-points, 2 steps) to 58 s (160 k-points, spin-polarised, 6 steps) on 16 vCPUs (Intel Xeon), summing to 2.0 min.", "r²SCAN single point with band energies (14 atoms, 160 k-points, bands at 101 k-points): 22 s on 16 vCPUs (Intel Xeon).", "Together these used 86 vCPU-minutes."]}}